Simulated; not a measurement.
{"formula": "PtGaSi", "space_group": "F-43m", "property": "relaxed structure and formation energy", "method": {"name": "r²SCAN", "program": "dft", "known_error": "On alloys and other crystals with few anions or none in our tests, it missed measured formation enthalpies by 0.05 eV per atom and volumes by 1.5% on average. Its competing phases and elements may have used any of our builds. Put on one zero, their energies agreed within 0.13 meV per atom in nine of ten, but about one magnetic run in fifty ended in another state."}, "notes": ["A learned potential took the relaxation's first steps, and DFT finished it. No distortion of lower symmetry was looked for, except any that an order of spins or orbitals brings, so the crystal may be unstable against one.", "The values with spin–orbit coupling rest on a further run, with no atom moved. All the others leave it out.", "The hull is built from a list of measured and predicted phases of these elements, in the same method. Most of those were relaxed by a learned potential and then loosely by DFT, which in a few left the potential's cell as it was.", "In our tests the cohesive energies of 22 transition metals missed by 0.4 eV per atom on average, and a compound carries its elements' errors in proportion.", "The states at the Fermi level are averaged over about 0.1 eV.", "The formation energy is relative to fcc Pt, α-Ga and diamond Si."], "values": {"formation_energy_eV_per_atom": -0.543, "energy_above_hull_meV_per_atom": 26, "cohesive_energy_eV_per_atom": 4.94, "band_gap_eV": 0.0, "states_at_fermi_level_per_eV_per_atom": 0.34, "unenhanced_sommerfeld_coefficient_mJ_per_K2_per_mol_of_atoms": 0.79, "density_g_per_cm3": 9.74, "volume_Å3_per_atom": 16.64, "magnetic_order": "none", "formation_energy_with_spin_orbit_eV_per_atom": -0.542, "band_gap_with_spin_orbit_eV": 0.0, "states_at_fermi_level_with_spin_orbit_per_eV_per_atom": 0.29, "dimensions_of_bonding": 3, "is_polar": false, "nearest_neighbours_Å": {"Pt–Ga": 2.53, "Pt–Si": 2.53}, "neighbours": {"Pt": "4 Ga at 2.53 Å and 4 Si at 2.53 Å", "Ga": "4 Pt at 2.53 Å and 6 Si at 2.92 Å", "Si": "4 Pt at 2.53 Å and 6 Ga at 2.92 Å"}, "lowest_mixture_of_other_formulas": [{"formula": "Pt3Ga2Si4", "space_group": "P-3m1", "share_of_atoms": 0.75, "formation_energy_eV_per_atom": -0.542, "structure_is_from": "our own calculations"}, {"formula": "PtGa2", "space_group": "Fm-3m", "share_of_atoms": 0.25, "formation_energy_eV_per_atom": -0.63, "structure_is_from": "the Materials Project"}], "energy_above_that_mixture_meV_per_atom": 21}, "structure": {"cell": {"a": 5.845}, "sites": [["Pt", "4a", 0, 0, 0], ["Ga", "4c", 0.25, 0.25, 0.25], ["Si", "4d", 0.75, 0.75, 0.75]], "relaxed_in": "r²SCAN", "before_relaxation": {"source": "a calculated one from the Alexandria database", "space_group": "F-43m", "cell": {"a": 5.899}, "sites": [["Pt", "4a", 0, 0, 0], ["Ga", "4c", 0.25, 0.25, 0.25], ["Si", "4d", 0.75, 0.75, 0.75]]}}, "notes_on_the_results": {"notes": ["The crystal lies 26 meV per atom above another structure of this formula, one from OQMD in space group P4/nmm. That structure has a formation energy of −0.570 eV per atom and 16.7 Å³ per atom, and is listed with 6 atoms in its primitive cell. On its own mesh of k-points, that structure's gap is zero in r²SCAN.", "No lower state came from starting with parallel spins."]}, "run_times": {"relaxation_and_ground_state": ["The learned potential PET-MAD, first guess at the structure, which DFT may not use (3 atoms): 11 s on 4 vCPUs (AMD EPYC).", "r²SCAN single point, 4 runs (3 atoms): from 5 s (9×9×9 k-mesh, light settings) to 7 s (9×9×9 k-mesh, spin-polarised, light settings) on 4 vCPUs (Intel Xeon), summing to 25 s.", "r²SCAN relaxation, 2 runs (3 atoms, 5 steps): 7 s (9×9×9 k-mesh) and 17 s (16×16×16 k-mesh) on 4 vCPUs (Intel Xeon).", "r²SCAN single point with band energies (3 atoms, 1,024 k-points, bands at 145 k-points): 11 s on 4 vCPUs (Intel Xeon).", "r²SCAN single point with density of states (3 atoms, 14×14×14 k-mesh): 13 s on 4 vCPUs (Intel Xeon).", "r²SCAN+SOC single point with density of states (3 atoms, 14×14×14 k-mesh): 5 s on 16 vCPUs (AMD EPYC).", "Together these used 6.9 vCPU-minutes."]}}